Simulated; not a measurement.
{"formula": "BiAlO3", "space_group": "R3m", "property": "band gap under pressure", "method": {"name": "r²SCAN, from cells of slightly less and more volume with the shape and atoms relaxed, at 0 K", "program": "dft", "known_error": "In our tests of r²SCAN on nine mostly stiff crystals without moments, the gap's dE/d ln V was on average 1.0 eV from the measured one and its dE/dP 7 meV per GPa, though a soft crystal's error per GPa can be many times that."}, "notes": ["The slopes leave out spin–orbit coupling, which can change them.", "The remaining notes are on the crystal's structure and ground state.", "A measured crystal that otherwise matches it is reported with a distortion to a lower symmetry, which the calculated one lacks.", "The measured crystal that matches it was made under high pressure, and may be only metastable at normal pressure.", "With spin–orbit coupling a gap in r²SCAN is usually too narrow, so it needn't be nearer the real one than the gap without."], "caution": "The crystal's structure or ground state is in some doubt; see the notes after the results.", "values": {"gap_slope_with_pressure_meV_per_GPa": -9.1, "gap_slope_with_log_volume_eV": 1.18, "least_direct_gap_slope_with_log_volume_eV": 3.25, "hydrostatic_bulk_modulus_GPa": 130}, "structure": {"cell": {"a": 5.375, "c": 6.728}, "sites": [["Bi", "3a", 0, 0, 0], ["Al", "3a", 0, 0, 0.4416], ["O", "9b", 0.161, 0.839, 0.2483]], "relaxed_in": "r²SCAN", "starting_structure": "a calculated one from the Open Quantum Materials Database"}, "ground_state": {"method": "r²SCAN", "program": "dft", "energy_above_hull_meV_per_atom": 57, "band_gap_eV": 3.21, "band_gap_with_spin_orbit_eV": 2.86, "magnetic_order": "none"}, "notes_on_the_results": {"notes": ["With 2% less and more volume (steps of 0.02 in ln V), and the shape and atoms relaxed, the pressure changes by +2.75 and −2.46 GPa, which is a bulk modulus of 130 GPa. Each 1% of volume changes a by 0.30% and c by 0.41%.", "The r²SCAN gap changes by −22 meV when squeezed and by +25 meV when stretched, so dE/d ln V is 1.18 eV and dE/dP is −9.1 meV per GPa.", "The least direct gap changes by −66 meV when squeezed and by +64 meV when stretched, so its dE/d ln V is 3.25 eV and its dE/dP is −24.9 meV per GPa.", "The remaining notes are on the crystal's structure and ground state.", "The crystal's relaxation began in space group Cm with 5 atoms in the primitive cell, and ended within 0.03 Å of the higher symmetry of space group R3m.", "Another structure of this formula, one built by analogy with a form of BiGaO₃, in space group Pcca, lies 10 meV per atom below the crystal.", "Without spin–orbit coupling, a wide gap in r²SCAN of an oxide of Bi is typically within about 10% of the measured edge of absorption."]}, "run_times": {"this_property": ["r²SCAN relaxation in a fixed cell, 9 runs (5 atoms, 700 k-points): from 7 s (1 step) to 15 s (4 steps) on 16 vCPUs (AMD EPYC), summing to 1.7 min.", "r²SCAN single point with band energies, 3 runs (5 atoms, 144 k-points, bands at 115 k-points): 7 to 8 s each on 4 vCPUs (AMD EPYC), summing to 22 s.", "Together these used 29 vCPU-minutes."]}}